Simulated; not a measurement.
{"formula": "Na2YMoF8", "space_group": "P2/m", "property": "magnetic ground state among collinear orders", "method": {"name": "r²SCAN+U (U = 2.7 eV on Mo)", "program": "dft", "known_error": "On oxides and halides with a U in our tests, it told rightly whether a magnet has a net moment or is an antiferromagnet in 158 of 184, missed measured ordered moments by 0.3 μB on average, and gave an order to 10 of 11 that really have none. Its competing phases and elements may have used any of our builds. Put on one zero, their energies agreed within 0.13 meV per atom in nine of ten, but about one magnetic run in fifty ended in another state."}, "notes": ["The moments are spins alone, and a site's is that within a sphere whose radius is about 0.4 of its atom's shortest bond. That holds only a third to three quarters of a 4d or 5d ion's spin.", "The gap in r²SCAN+U may be too narrow, but a U on Mo or W can also open a gap in a crystal that is really a metal."], "caution": "Some of these results are doubtful; see the notes after them.", "values": {"magnetic_order": "antiferromagnetic", "kind_of_order_is_decided_in_this_method": true, "net_moment_μB_per_formula_unit": 0.0, "site_moments_μB": {"Mo": [1.75, -1.75]}, "list_of_orders": [{"order": "the ground state's order (spins opposed in all of the Mo–Mo pairs at 3.95 Å, none at 5.42 Å and all at 7.22 Å)", "energy_meV_per_magnetic_atom": -10.4}, {"order": "spins opposed in all of the Mo–Mo pairs at 3.95 Å, all at 5.42 Å and all at 7.22 Å", "energy_meV_per_magnetic_atom": -10.4}, {"order": "spins opposed in all of the Mo–Mo pairs at 3.95 Å, none at 5.42 Å and none at 7.22 Å", "energy_meV_per_magnetic_atom": -10.4}, {"order": "spins opposed in all of the Mo–Mo pairs at 3.95 Å, all at 5.42 Å and none at 7.22 Å", "energy_meV_per_magnetic_atom": -10.4}, {"order": "parallel spins", "energy_meV_per_magnetic_atom": 0}]}, "structure": {"cell": {"a": 3.952, "b": 7.224, "c": 5.422, "beta": 93.08}, "sites": [["Na", "2i", 0, 0.2593, 0], ["Y", "1g", 0.5, 0, 0.5], ["Mo", "1h", 0.5, 0.5, 0.5], ["F", "2m", 0.0186, 0, 0.2674], ["F", "2n", 0.0753, 0.5, 0.2661], ["F", "4o", 0.446, 0.2613, 0.7261]], "relaxed_in": "r²SCAN+U (U = 2.7 eV on Mo)", "starting_structure": "a calculated one from the Alexandria database"}, "ground_state": {"method": "r²SCAN+U", "program": "dft", "energy_above_hull_meV_per_atom": 60}, "notes_on_the_results": {"notes": ["By their coarse meshes of k-points, the list's energies can be several meV off.", "Spins are opposed in all of the Mo–Mo pairs at 3.95 Å and in none at 5.42 Å. The spins form alternating (110) layers, 3.5 Å apart.", "This is the lowest state found from nine collinear starts. The list's distances and energies, per Mo, are from rougher runs with fewer k-points, on the structure relaxed from parallel spins. With the full k-points, and relaxed only where that promised a gain, this state lies 10.4 meV per Mo below parallel spins. Relaxing this order promised next to no gain, so its structure is the one to which the parallel start relaxed. The list leaves out further states, from 0.0 up."]}}